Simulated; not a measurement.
{"formula": "MgCdGe2O6", "space_group": "C2/c", "property": "effective masses", "method": {"name": "r²SCAN without spin–orbit coupling or phonons, as the bare bands' conductivity masses, averaged over each edge's carriers at 300 K", "program": "The DFT code and BoltzTraP2 26.3.1", "known_error": "In our tests against HSE06 with spin–orbit coupling, r²SCAN's mean masses were 8% off for the electrons of 12 semiconductors and 13% off for the holes of nine, which were mostly too light."}, "notes": ["A carrier's mass is the harmonic mean over directions.", "The distance to the next band is the least at one k-point, among the states within 0.1 eV of the edge.", "Coordinates of k are in the reciprocal axes of the conventional cell.", "The remaining notes are on the crystal's structure and ground state.", "The gap in r²SCAN is typically 20 to 30% too narrow, by our tests."], "structure": {"cell": {"a": 9.816, "b": 9.466, "c": 5.238, "beta": 99.63}, "sites": [["Mg", "4e", 0, 0.2242, 0.25], ["Cd", "4e", 0, 0.5948, 0.25], ["Ge", "8f", 0.1966, 0.091, 0.7817], ["O", "8f", 0.1125, 0.225, 0.6035], ["O", "8f", 0.1238, 0.3963, 0.1577], ["O", "8f", 0.1446, 0.068, 0.0956]], "relaxed_in": "r²SCAN", "starting_structure": "a calculated one from the Alexandria database"}, "values": {"electron_mass_mₑ": 0.33, "electron_masses_by_direction_mₑ": {"at 5° from c": 0.32, "along b": 0.33, "at 5° from the normal to the bc plane": 0.34}, "electron_density_of_states_mass_mₑ": 0.32, "effective_density_of_conduction_states_at_300_K_per_cm3": 4.6e+18, "conduction_bottom_at": "Γ", "distance_to_the_next_conduction_band_eV": 2.61, "hole_mass_mₑ": 2.7, "hole_masses_by_direction_mₑ": {"at 19° from a": 1.2, "along b": 5.4, "at 19° from the normal to the ab plane": 7.8}, "hole_density_of_states_mass_mₑ": 3.6, "effective_density_of_valence_states_at_300_K_per_cm3": 1.7e+20, "valence_top_at": "zone-boundary point k = (1, 0, 0)", "distance_to_the_next_valence_band_eV": 0.18}, "ground_state": {"method": "r²SCAN", "program": "dft", "energy_above_hull_meV_per_atom": 30, "magnetic_order": "none"}, "run_times": {"this_property": ["r²SCAN single point with band energies, 5 runs (20 atoms, 40 k-points): from 10 s (bands at 76 k-points) to 38 s (bands at 298 k-points) on 16 vCPUs (Intel Xeon), summing to 2.2 min.", "BoltzTraP2, band interpolation and Boltzmann transport (20 atoms, 4 bands, 577 irreducible k-points): 5 s on 4 vCPUs (AMD EPYC).", "Together these used 35 vCPU-minutes."]}}